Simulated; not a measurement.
{"series": "Knocking Al, kicked with one shared ligand, off bare α-Al₂O₃(0001), along the normal, after a modification (10 in the cell, or 7.3 per nm²)", "what_changes": "the modifier, and with it the site", "about": "These values are gathered from the members' own records, and the series may have further members that aren't given here. A pair of members is compared in the methods that have both. The methods disagree on it if two put it in opposite orders, each by more than any stated margin, and it's otherwise too close to tell if one is within that margin. Signs are counted likewise. A percentage is null where the mean size is within the margin. Agreement between methods doesn't show that they're right.", "quantities": [{"quantity": "the least kick that takes it off, in eV", "methods_and_checks": ["Molecular dynamics in r²SCAN in VASP, on few k-points, with each threshold found to within 3%. Where surfaces are compared, each has one site, chosen for its few bonds to the host, and beside a foreign atom if any is. It needn't be the easiest site. A group's atoms all get the same velocity, and the threshold for a recoil of just one of them could be quite different. A sample was searched again in other functionals. Three thresholds in r²SCAN were checked against electron-beam damage. A threshold's largest part is the energy to free an atom, which was checked by 24 elements' cohesive energies, without zero-point or spin–orbit terms. In r²SCAN those are a mean of 0.36 eV (6%) off, and the differences between elements 0.51 eV (25%), of which 94% have the right sign. The three thresholds meet the marks that were set beforehand, and those differences miss theirs, of 20%. Neither check has a surface of this sort, so it's unchecked."], "members": [{"member": "O replaced by 2 Cl: AlCl from atom 123, with 5 bonds to Al, Cl and O", "note": "AlCl₃ leaves. Its own record lists doubts.", "r²SCAN": 11.4}, {"member": "O replaced by 2 F: AlF from atom 116, with 6 bonds to Al, F and O", "note": "AlF₃ leaves. After a weaker kick it comes back while moving fast sideways, and might then bounce off. Its own record lists doubts.", "r²SCAN": 8.82}]}, {"quantity": "the frozen removal energy, in eV", "methods_and_checks": ["In VASP, on few k-points. The energy to take the kicked atoms far away with every atom frozen, theirs and the slab's, as single points on the r²SCAN structure. The slab and the free atoms are each neutral, and each the lowest that a few starting spins led to. The other methods start from r²SCAN's electronic states, and only rVV10 has long-range dispersion. Nothing relaxes, so it's more than a desorption energy. It can't be measured."], "members": [{"member": "O replaced by 2 Cl: AlCl from atom 123, with 5 bonds to Al, Cl and O", "note": "Its own record lists doubts.", "r²SCAN": 11.94, "r²SCAN+rVV10": 12.32, "PBEsol": 11.52, "RPBE": 9.76, "HSE06": 11.75}, {"member": "O replaced by 2 F: AlF from atom 116, with 6 bonds to Al, F and O", "note": "Its own record lists doubts.", "r²SCAN": 13.77, "r²SCAN+rVV10": 13.99, "PBEsol": 12.85, "RPBE": 11.23, "HSE06": 13.9}], "agreement": {"margin": 0.1, "all methods": {"on_each_member's_sign": {"agree": 2, "disagree": 0}, "on_each_pair's_order": {"agree": 1, "disagree": 0}}, "r²SCAN+rVV10 against r²SCAN": {"on_each_member's_sign": {"agree": 2, "disagree": 0}, "on_each_pair's_order": {"agree": 1, "disagree": 0}, "mean_difference": 0.3, "mean_absolute_difference_as_percent_of_the_mean_size": 2.3, "mean_absolute_difference_in_changes_between_members_as_percent_of_their_mean_size": 8.7}, "PBEsol against r²SCAN": {"on_each_member's_sign": {"agree": 2, "disagree": 0}, "on_each_pair's_order": {"agree": 1, "disagree": 0}, "mean_difference": -0.67, "mean_absolute_difference_as_percent_of_the_mean_size": 5.2, "mean_absolute_difference_in_changes_between_members_as_percent_of_their_mean_size": 27.3}, "RPBE against r²SCAN": {"on_each_member's_sign": {"agree": 2, "disagree": 0}, "on_each_pair's_order": {"agree": 1, "disagree": 0}, "mean_difference": -2.36, "mean_absolute_difference_as_percent_of_the_mean_size": 18.4, "mean_absolute_difference_in_changes_between_members_as_percent_of_their_mean_size": 19.7}, "HSE06 against r²SCAN": {"on_each_member's_sign": {"agree": 2, "disagree": 0}, "on_each_pair's_order": {"agree": 1, "disagree": 0}, "mean_difference": -0.03, "mean_absolute_difference_as_percent_of_the_mean_size": 1.2, "mean_absolute_difference_in_changes_between_members_as_percent_of_their_mean_size": 17.5}}}]}